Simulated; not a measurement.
{"formula": "Sr3Pd2Al", "space_group": "P2_1/c", "property": "Bader charges", "method": {"name": "r²SCAN, with Bader's analysis of the density", "program": "our DFT code", "known_error": "In our tests on over 100 crystals, our DFT code's and VASP's mean charges of an element differed by 0.01 e in the median, and by about 0.3 e at most, in perchlorates, where our DFT code's match a calculation with all the electrons."}, "notes": ["Sites are numbered by element in the order of the structure's list, and are given only where an element's atoms differ by 0.05 e or more.", "A Bader charge is not an oxidation state: in a salt it's usually smaller, and in an alloy it also counts how the atoms share the space.", "Our own script averages the atoms' charges, and gives any maximum of the density on a bond between two like atoms of a non-metal or metalloid to those atoms.", "Electrons between the atoms, as in an electride, count as an atom's unless the density has a maximum there."], "structure": {"cell": {"a": 9.626, "b": 7.595, "c": 10.41, "beta": 114.95}, "sites": [["Sr", "4e", 0.0777, 0.1596, 0.4096], ["Sr", "4e", 0.2669, 0.5316, 0.6847], ["Sr", "4e", 0.3301, 0.0185, 0.82], ["Pd", "4e", 0.1301, 0.7383, 0.9143], ["Pd", "4e", 0.4306, 0.2029, 0.5843], ["Al", "4e", 0.398, 0.6254, 0.0358]], "relaxed_in": "r²SCAN", "starting_structure": "a calculated one from the Alexandria database"}, "values": {"mean_charges_e": {"Sr": 1.23, "Pd": -2.27, "Al": 0.86}, "charges_of_unlike_sites_e": {"Sr1": 1.19, "Sr2": 1.25, "Sr3": 1.24}, "mean_basin_volumes_Å3": {"Sr": 22.9, "Pd": 43.2, "Al": 17.5}}, "ground_state": {"method": "r²SCAN", "program": "our DFT code", "energy_above_hull_meV_per_atom": 70, "magnetic_order": "none"}, "run_times": {"this_property": ["Our DFT code, r²SCAN single point with Bader charges (24 atoms, 150 k-points): 76 s on 16 vCPUs (Intel Xeon)."]}}